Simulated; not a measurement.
{"property": "capture of carriers at a defect's level", "host": "monoclinic HfO₂", "formula": "HfO2", "space_group": "P2_1/c", "defect": "Tc on a site of Hf", "symbol": "Tc_Hf", "level": "(0/-1)", "series": ["Capture at the levels of Tc_Hf in monoclinic HfO₂", "Capture at the (0/-1) level of Tc_Hf in monoclinic HfO₂, alone and with a neighbouring defect", "Capture at the (0/-1) level of defects on a site of Hf in monoclinic HfO₂", "Capture at the (0/-1) level of Tc on a cation's site, in several hosts"], "method": "Every value is calculated by DFT, and not measured, in our plane-wave PAW DFT code. Each is under its method's name: the screened hybrid HSE06; DD-r²SCAN, which is r²SCAN with a share of 1/ε∞ = 0.22 of unscreened exact exchange; the middle-range hybrid HISS; or plain r²SCAN, whose gap is too narrow. The cell has 144 sites, on r²SCAN's lattice, with one mean-value k-point and smooth cutoffs centred on 510 eV (HSE06 and HISS) and 540 eV (DD-r²SCAN and r²SCAN). Each charge's start came from a search of many sites, shapes and spins in r²SCAN and HSE06. HSE06 relaxed those starts. To find two states that a downhill path joins, one charge's structure is then given the other charge and relaxed. Each method relaxed both states at those spins, and followed each along the line through the minima, with closed shells kept unpolarised. Lower electronic states were searched for at both minima's structures, and not at the other points. The points take a looser SCF tolerance than the default, which moved a test's energy by under 0.2 meV. Where the carrier leaves its orbital on the defect, the difference of the two curves is extended as a straight line. Levels have Kumagai and Oba's correction (Phys. Rev. B 89, 195205), and count from that method's own band edges. The ions beyond the cell are added, as a second vibration that a point charge displaces, to the relaxation energies, Huang–Rhys factors, light, barriers and cross-sections. Cross-sections follow Alkauskas, Yan and Van de Walle (Phys. Rev. B 90, 075202), on each method's anharmonic curves. All take HSE06's electron–phonon coupling with the bands within 26 meV of the edge, uncorrected for the cell's charge, and a point charge's Sommerfeld factor at HSE06's harmonic mean mass. That analysis is by our own code. There is no spin–orbit coupling, dispersion term, vibrational entropy or narrowing of the gap by vibrations.", "lab_check": {"result": "This kind missed most of the marks that were set before it was compared with measurements. Only its levels passed. The figures are HSE06's, mostly for Si, Ge and GaN, and no gate oxide or silicon nitride was checked.", "levels": "Passed in HSE06 and DD-r²SCAN, and missed in the other two. 55 of 57 were found, and missed by 0.13 eV on average (10% of the gap), and by up to 0.67. DD-r²SCAN's missed by 0.13, HISS's by 0.18 and r²SCAN's by 0.28. Differences within a host missed by 0.14 eV, which is 90% of their mean size, though those over 0.2 eV had the right sign in 93% of pairs. The only three in oxides (Ga₂O₃ and ZnO) were all about 0.4 eV too shallow (34 to 71% of their depth). HSE06's gaps of GaN and AlN are 8% too narrow, and the other hybrids' 5 to 16% too wide. Oxides' gaps may be further off.", "relaxation_energies": "Missed. 20 were too large by 0.17 eV on average (53% of the measured mean), as an offset and not a factor, and the other hybrids' were larger still. In GaN about 0.07 eV of that comes from how the measured ones are defined. Changes within a host were good to 28%, and those over 0.1 eV had the right sign in 96% of pairs. Ten phonon energies were 37% too low, largely as they leave out the ions beyond the cell.", "light": "Missed. All 16 energies were too low, by 0.45 eV on average (17%; DD-r²SCAN's missed by 12% and HISS's by 11%) and by up to 1.3 in ZnO, though changes over 0.2 eV within a host all had the right sign. Ten widths in GaN were within 11% on average, but their order was unreliable.", "cross_sections": "Missed badly. 30 of 44 got a value. The 16 that release under three times their relaxation energy were off by a median factor of 10, and by up to 10⁵. The other 14 were off by a median factor of about 6,000, and by up to 10¹⁰ or more, nearly all too low, as were all 7 at attractive centres.", "barriers": "Missed. The cross-sections' own had a value for only 11, which missed by 0.02 eV on average, or as much as their size. Of the 16 classical barriers on the curves, 8 were under 0.1 eV, and the rest were 0.12 to 2.3 eV. So a high barrier or a small cross-section here doesn't show that the real capture is slow."}, "known_error": "A random sample, of 69 levels of 25 defects, was repeated in HSE06 in a cell about twice as large, at one k-point. In gaps over 2 eV the levels moved by 0.3% of the gap on average, the relaxation energies by 1.5% of their mean and the barriers by 5% of theirs. In narrower gaps those were 1.3%, 7% and 27%, the last mostly in a few cases. Cross-sections typically moved under twofold, but at worst by over 10⁵ (in Ge). By the later, fuller set of those repeats, about one in nine distances between the minima, and one in seven Huang–Rhys factors, moved by 10% or more. Searching 26 crossings in all coordinates changed their barriers by about 20% of their mean, and lowered 5 by over 0.1 eV. In a small cell, VASP's HSE06 repeated 172 sums of the two relaxation energies to 0.3% of their mean in the wider gaps, and to 0.5% in the narrower. In one more it ended in another electronic state, and was 55% higher. A barrier that rests on an extended curve is rough. Searching 47 defects again, with three times the random moves, found a state that was over 0.1 eV lower at 5 of their 154 stable charges (3%), all in oxides.", "definitions": "Q is the mass-weighted distance along the straight line from the higher charge's minimum (x = 0) to the lower's (x = 1). A charge's relaxation energy is its energy at the other's structure above its own minimum. Its phonon energy is from the cell's curvature along Q about that minimum, and its Huang–Rhys factor counts the phonons in its relaxation. A barrier on the curves is the least classical energy at which the two states meet, with the carrier at its band's edge. Tunnelling or a crossing off the line can make a real activation energy far lower, and a repulsive centre's field adds to it. Marcus's is (released − λ)²/4λ, for the mean relaxation energy λ, where the two are within twofold. A capture is inverted if it releases more than the final charge's relaxation energy. Light's energies are vertical ones, between the level and that band's edge. They're given where they lie in the gap and both charges keep the carrier on the defect, and don't show that it glows. A width is at half height, for a Gaussian. It takes one vibration along the line for all those in the cell, and so is narrower than they would give wherever soft and stiff ones both take part. A cross-section is for direct capture by many phonons alone, into one final structure, and is the coefficient over √(3kT/m), with the density-of-states mass. It leaves out capture through excited or hydrogen-like states, other vibrations, Auger capture and light, so a real one can be far larger. The carrier is taken to be in its band, though many oxides trap holes by themselves. A host's atom between the sites, with an empty site beside it, has sometimes just swung aside by about 1 Å, with its bonds whole. A small v is a vacancy.", "notes_with_values_in_HSE06_unless_they_name_another_method": ["In this host HSE06 traps a hole with no defect, about 0.11 eV from its band's edge. So a defect binds one only by as much as its level is deeper than that."], "band_gap_eV": {"HSE06": 5.72, "DD-r²SCAN": 6.58, "HISS": 6.58, "r²SCAN": 4.59}, "level_above_valence_band_eV": {"HSE06": 3.9, "DD-r²SCAN": 4.41, "HISS": 4.35, "r²SCAN": 3.33}, "distance_between_the_minima_u½Å": {"HSE06": 1.44, "DD-r²SCAN": 1.45, "HISS": 1.44, "r²SCAN": 1.42}, "longest_move_of_an_atom_Å": {"HSE06": 0.13, "DD-r²SCAN": 0.13, "HISS": 0.12, "r²SCAN": 0.13}, "part_of_each_relaxation_energy_from_ions_beyond_the_cell_eV": 0.28, "states": [{"charge": 0, "net_spin_μB": 3, "structure_in_HSE06": "One Tc lies on a 7-fold site of Hf, with 6 O at 1.93 to 2.15 Å.", "relaxation_energy_eV": {"HSE06": 0.86, "DD-r²SCAN": 0.89, "HISS": 0.94, "r²SCAN": 0.78}, "phonon_energy_meV": {"HSE06": 49, "DD-r²SCAN": 50, "HISS": 52, "r²SCAN": 46}, "Huang_Rhys_factor": {"HSE06": 15.0, "DD-r²SCAN": 16.0, "HISS": 16.0, "r²SCAN": 14.0}}, {"charge": -1, "net_spin_μB": 2, "structure_in_HSE06": "One Tc lies on a 7-fold site of Hf, with 6 O at 2.00 to 2.22 Å.", "relaxation_energy_eV": {"HSE06": 0.85, "DD-r²SCAN": 0.88, "HISS": 0.94, "r²SCAN": 0.76}, "phonon_energy_meV": {"HSE06": 47, "DD-r²SCAN": 49, "HISS": 51, "r²SCAN": 45}, "Huang_Rhys_factor": {"HSE06": 15.0, "DD-r²SCAN": 16.0, "HISS": 16.0, "r²SCAN": 14.0}}], "electron_capture": {"reaction": "Tc_Hf(0) + e⁻ → Tc_Hf(-1)", "centre": "neutral", "energy_released_eV": {"HSE06": 1.81, "DD-r²SCAN": 2.17, "HISS": 2.23, "r²SCAN": 1.25}, "barrier_rests_on_an_extended_curve_in": "HSE06, DD-r²SCAN and HISS", "barrier_on_the_curves_eV": {"r²SCAN": 0.09}, "Marcus's_barrier_eV": {"HSE06": 0.27, "DD-r²SCAN": 0.46, "HISS": 0.44, "r²SCAN": 0.08}, "emitted_light_eV": {"HSE06": 0.97, "DD-r²SCAN": 1.28, "HISS": 1.29, "r²SCAN": 0.49}, "its_width_at_0_K_eV": {"HSE06": 0.53, "DD-r²SCAN": 0.54, "HISS": 0.56}, "absorbed_light_that_frees_the_carrier_eV": {"HSE06": 2.67, "DD-r²SCAN": 3.06, "HISS": 3.17, "r²SCAN": 2.04}, "doubts_on_the_cross_section": "With the coupling at Tc_Hf(0) instead, HSE06 gives 7.6e-18 cm².", "direct_multiphonon_cross_section_at_300_K_cm²": {"HSE06": 1.2e-16, "DD-r²SCAN": 3.9e-18, "HISS": 4.7e-18, "r²SCAN": 6.8e-15}, "its_range_among_the_hybrids_in_decades": 1.5, "in_HSE06": {"coupling_eV_per_u½Å": 0.082, "coupling_taken_at": "Tc_Hf(-1)", "Sommerfeld_factor_at_300_K": 1.0, "coefficient_at_300_K_cm³_per_s": 1.1e-09, "cross_section_cm²": {"150 K": 8.3e-17, "450 K": 2.4e-16}, "its_activation_energy_near_300_K_eV": 0.03}}, "hole_capture": {"reaction": "Tc_Hf(-1) + h⁺ → Tc_Hf(0)", "centre": "attractive", "energy_released_eV": {"HSE06": 3.9, "DD-r²SCAN": 4.41, "HISS": 4.35, "r²SCAN": 3.33}, "barrier_on_the_curves_eV": {"HSE06": "over 2.5", "DD-r²SCAN": "over 2.5", "HISS": "over 2.5"}, "Marcus's_barrier_eV": {"HSE06": "over 2.5", "DD-r²SCAN": "over 2.5", "HISS": "over 2.5", "r²SCAN": 2.12}, "emitted_light_eV": {"HSE06": 3.05, "DD-r²SCAN": 3.52, "HISS": 3.41, "r²SCAN": 2.55}, "its_width_at_0_K_eV": {"HSE06": 0.53, "DD-r²SCAN": 0.54, "HISS": 0.56, "r²SCAN": 0.5}, "absorbed_light_that_frees_the_carrier_eV": {"HSE06": 4.75, "DD-r²SCAN": 5.3, "HISS": 5.28, "r²SCAN": 4.09}, "doubts_on_the_cross_section": "In HSE06 the capture releases over three times its relaxation energy, where one vibration gives far too little, and other routes usually take over. An attractive centre often captures much faster through its hydrogen-like states.", "direct_multiphonon_cross_section_at_300_K_cm²": {"HSE06": "under 1e-24", "DD-r²SCAN": "under 1e-24", "HISS": "under 1e-24", "r²SCAN": "under 1e-24"}, "in_HSE06": {"coupling_eV_per_u½Å": 0.0084, "coupling_taken_at": "Tc_Hf(0)", "Sommerfeld_factor_at_300_K": 15.0}}, "agreement_between_methods": {"the_level_lies": {"in the gap's upper half": "HSE06, DD-r²SCAN, HISS and r²SCAN"}, "the_lower_barrier_on_the_curves_is": {"the electron's": "HSE06, DD-r²SCAN, HISS and r²SCAN"}, "the_electron's_capture_is": {"inverted": "HSE06, DD-r²SCAN, HISS and r²SCAN"}, "the_hole's_capture_is": {"inverted": "HSE06, DD-r²SCAN, HISS and r²SCAN"}, "range_of_λ_among_the_hybrids_as_percent_of_its_mean": 9}, "atoms_in_HSE06": {"orbital_that_takes_the_carrier": "By Löwdin's projections at x = 0.5 and one k-point, which can make like atoms differ, it has 81% on Tc1 (mostly d), and 1% on the half of the atoms that is furthest from the defect.", "bonds_and_near_distances_that_change_most_Å_from_0_to_-1": ["O5–Tc1 2.129 → 2.224", "O1–Tc1 1.931 → 2.014", "Hf2–O6 2.314 → 2.235", "O6–Tc1 2.152 → 2.221", "O3–Tc1 2.011 → 2.078", "Hf1–O5 2.244 → 2.178"], "columns": "atom | place at x = 0, in Å from the defect's middle | move to x = 1, in Å | moments at x = 0 and 1, in μB | Bader charges likewise", "nearest_atoms": ["Tc1 | 0.00 0.00 0.00 | 0.03 0.02 0.01 | 2.41 1.67 | 2.21 1.79", "O1 | -1.64 -1.01 -0.10 | -0.04 -0.03 -0.01 | 0.11 0.03 | -1.24 -1.28", "O2 | -0.68 0.74 -1.69 | 0.02 0.01 -0.03 | 0.07 0.06 | -1.25 -1.28", "O3 | -1.01 1.49 0.89 | -0.04 0.04 0.03 | 0.08 0.04 | -1.28 -1.30", "O4 | 1.11 -1.44 -1.01 | 0.04 -0.04 -0.02 | 0.04 0.02 | -1.34 -1.36", "O5 | 1.62 1.17 -0.75 | 0.09 0.04 -0.07 | 0.05 0.03 | -1.35 -1.37", "O6 | 0.73 -1.28 1.57 | 0.01 -0.06 0.05 | 0.05 0.03 | -1.35 -1.37", "O7 | 1.35 1.26 1.97 | -0.01 -0.01 -0.01 | 0.04 0.04 | -1.37 -1.38", "Hf1 | 2.74 -0.34 -1.98 | -0.01 0.00 0.01 | 0.01 0.00 | 2.77 2.77", "Hf2 | -0.35 -2.91 2.80 | 0.01 0.01 -0.01 | 0.00 0.00 | 2.77 2.77"]}, "curves_in_HSE06": {"columns": "x | Q in u½Å | the cell's energy in eV above its own minimum, of Tc_Hf(0) | of Tc_Hf(-1). Brackets mark a point that the curve leaves out, as one charge's electrons are changing their state there or before it, and a dash one that wasn't obtained.", "points": ["-2.01 | -2.90 | 2.610 | –", "-1.49 | -2.16 | 1.409 | –", "-0.99 | -1.43 | 0.608 | (2.218)", "-0.49 | -0.71 | 0.145 | 1.244", "0.00 | 0.00 | 0.000 | 0.564", "0.25 | 0.36 | 0.037 | 0.317", "0.50 | 0.72 | 0.146 | 0.141", "0.75 | 1.08 | 0.326 | 0.035", "1.00 | 1.44 | 0.574 | 0.000", "1.50 | 2.16 | 1.269 | 0.139", "2.04 | 2.94 | 2.309 | 0.598", "2.59 | 3.74 | 3.676 | 1.398", "3.18 | 4.59 | 5.435 | 2.598"]}, "host_crystal": {"primitive_cell_Å": ["5.1136 0.0000 -0.0068", "0.0000 5.1816 0.0000", "-0.8647 0.0000 5.2237"], "supercell_matrix": [[-1, 2, -1], [1, 2, 1], [2, -1, -1]], "nearest_image_Å": 12.4, "means_over_directions_in_r²SCAN": {"optical_permittivity": 4.55, "static_permittivity": 17.6, "mean_longitudinal_optical_phonon_meV": 83}, "masses_of_one_band_and_valley_in_HSE06": {"electron": {"density_of_states": 1.6, "harmonic_mean": 1.3}, "hole": {"density_of_states": 3.1, "harmonic_mean": 2.7}}}, "run_times": ["HSE06 relaxation and search for lower electronic states in our DFT code, 3 runs (144 atoms): 42 to 89 s each on one H200.", "HSE06 in our DFT code: both charges' relaxations, the points of both curves, and the searches for lower electronic states (144 atoms): 403 s on one H200.", "HSE06 relaxation of the perfect supercell, and band edges in the primitive cell, in our DFT code (144 atoms): 19 s on one H200.", "HSE06 electron–phonon couplings with the band edges in our DFT code (144 atoms): 235 s on one H200.", "DD-r²SCAN in our DFT code: both charges' relaxations, the points of both curves, and the searches for lower electronic states (144 atoms): 494 s on one H200.", "DD-r²SCAN relaxation of the perfect supercell, and band edges in the primitive cell, in our DFT code (144 atoms): 17 s on one H200.", "HISS in our DFT code: both charges' relaxations, the points of both curves, and the searches for lower electronic states (144 atoms): 539 s on one H200.", "HISS relaxation of the perfect supercell, and band edges in the primitive cell, in our DFT code (144 atoms): 49 s on one H200.", "r²SCAN in our DFT code: both charges' relaxations, the points of both curves, and the searches for lower electronic states (144 atoms): 1,050 s on 32 vCPUs (AMD EPYC).", "r²SCAN relaxation of the perfect supercell, and band edges in the primitive cell, in our DFT code (144 atoms): 20 s on 32 vCPUs (AMD EPYC)."]}